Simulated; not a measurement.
{"formula": "Ba2CaAg2", "space_group": "P4/mbm", "property": "pair of antisites", "of": {"defect": "Ba and Ca on each other's sites", "charge": 0}, "method": {"name": "r²SCAN supercell, relaxed in a fixed cell", "program": "dft", "known_error": "It wasn't checked against measurement; in our tests larger cells changed it by up to 0.52 eV, and may change it by more where the two atoms aren't neighbours or leave their sites."}, "notes": ["Two nearby atoms of unlike elements, from among Ag, Ba and Ca, were exchanged in a supercell of 60 atoms that repeats every 12.4 Å, and all atoms were relaxed in the fixed cell."], "structure": {"cell": {"a": 8.778, "c": 4.772}, "sites": [["Ba", "4g", 0.1709, 0.6709, 0], ["Ca", "2b", 0, 0, 0.5], ["Ag", "4h", 0.379, 0.879, 0.5]], "relaxed_in": "r²SCAN", "starting_structure": "a calculated one from the Alexandria database"}, "values": {"energy_to_exchange_two_nearby_atoms_eV": 0.14}, "ground_state": {"method": "r²SCAN", "program": "dft", "energy_above_hull_meV_per_atom": 14, "magnetic_order": "none"}, "notes_on_the_results": {"notes": ["The cheapest pair that stays exchanged is Ba–Ca (4.04 Å), whose exchange takes 0.14 eV.", "The mean distance to the atoms that were nearest to each site goes from 3.52 to 3.42 Å with Ca on Ba's site (6 Ag, which end at 3.35 to 3.51 Å) and from 3.49 to 3.57 Å with Ba on Ca's site (4 Ag).", "A learned potential (PET-OMat) gave DFT its first guesses, and found no other low minimum by pushing the atoms around this pair, leaving aside any in which it goes back. Also relaxed: Ag–Ba (6.67 Å), 0.99 eV higher. Ag–Ba (3.53 Å), Ag–Ba (3.52 Å) and Ag–Ba (6.08 Å) don't count, since on relaxing one of the two atoms goes back to its own site, or to another site of its element, or a like atom takes the site that it left. A further pair was relaxed only with that potential, which puts Ag–Ca (3.49 Å) higher, though it can misrank them."]}, "run_times": {"this_property": ["The learned potential PET-OMat, relaxations of a supercell with an antisite pair, 2 runs (60 atoms): 70 s (4 defect positions) and 1.9 min (2 defect positions) on 16 vCPUs.", "r²SCAN relaxation in a fixed cell, 11 runs (60 atoms, 8 k-points): from 59 s (4 steps) to 6.3 min (24 steps) on 16 vCPUs (AMD EPYC), summing to 39 min.", "r²SCAN single point, 14 runs (60 atoms): from 2.7 min to 22 min (both of those: 8 k-points, spin-polarised) on 16 vCPUs, summing to 90 min.", "r²SCAN single point, 2 runs (10 atoms): 10 s (48 k-points) and 26 s (384 k-points) on 4 vCPUs (AMD EPYC).", "Together these used 35 vCPU-hours.", "Its runs, timed or not, include those on the perfect crystal."]}}